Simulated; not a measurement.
{"series": "A molecule parts over two of the surface's atoms (the etchant: HF; the proton's relay: none; the surface: bare monoclinic ZrO₂(001); the atoms to which its halves are drawn: Zr and O; the earlier steps' gas: HF)", "what_changes": "the number of earlier steps on that atom", "about": "These values are gathered from the members' own records, and the series may have further members that aren't given here. A pair of members is compared in the methods that have both. The methods disagree on it if two put it in opposite orders, each by more than any stated margin, and it's otherwise too close to tell if one is within that margin. Signs are counted likewise. A percentage is null where the mean size is within the margin. Agreement between methods doesn't show that they're right.", "quantities": [{"quantity": "the reaction energy, in eV"}, {"quantity": "the adsorption energy, in eV", "methods_and_checks": ["Plane-wave PAW DFT on slabs in VASP 6.6.1, with no zero-point terms. A learned potential proposed the structures, r²SCAN+rVV10 converged them, and any other method is a single point on those. This sort of step hasn't been checked against measurements. Where 17 saddles from the same search were set against experiments, mostly for small molecules on silicon and metals, r²SCAN+rVV10's energy from the gas was off by 0.38 eV on average (70% of their mean size), and too low in 16. These checks, and any counts of repeated searches, are from calculations in our DFT code, another code. The quickest 26 of 28 steps that were searched afresh in both codes had the same sort of outcome, though in one a search found only a part of the path. Their r²SCAN+rVV10 barriers and other energies differed by a mean 0.018 eV (under 2%), and by at most 0.05 eV but for two reaction energies (0.13 and 0.28 eV), whose searches probably found different products. The other 2 weren't compared. RPBE has no dispersion term, so can put a state that dispersion binds, as it does a large adsorbed molecule, far too high. The methods' agreement is therefore also counted without it."], "agreement": {"margin": 0.03, "all methods but RPBE": {"on_each_pair's_order": {"agree": 1, "disagree": 0}}, "all methods": {"on_each_pair's_order": {"agree": 0, "disagree": 1}}, "HSE06-D3(BJ) against r²SCAN+rVV10": {"on_each_pair's_order": {"agree": 1, "disagree": 0}, "mean_difference": 0.1, "mean_absolute_difference_as_percent_of_the_mean_size": 13.1}, "rev-vdW-DF2 against r²SCAN+rVV10": {"on_each_pair's_order": {"agree": 1, "disagree": 0}, "mean_difference": 0.1, "mean_absolute_difference_as_percent_of_the_mean_size": 13.1}, "RPBE against r²SCAN+rVV10": {"on_each_pair's_order": {"agree": 0, "disagree": 1}, "mean_difference": 0.45, "mean_absolute_difference_as_percent_of_the_mean_size": 58.8}}}]}